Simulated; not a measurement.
{"title": "On NiCl₂(10-14), one Ni atom takes 1 CH₃CN", "sort": "ligand addition", "process": "A model of a step in thermal atomic layer etching. Materials and reagents are varied systematically, so this pair needn't be a known or workable etch.", "surface": "NiCl₂(10-14). The reacting atom is one of the top Ni atoms, chosen for its low coordination. It starts with 5 Cl as neighbours, of which no Cl is terminal.", "notation": "Each energy is that of its equation's right side less the left, so it's negative where energy is released. What isn't in square brackets is a gas.", "series": [{"series": "On chlorides, heavier halides and chlorinated surfaces, a metal atom takes 1 CH₃CN", "what_changes": "the surface", "here": "NiCl₂(10-14)"}, {"series": "On the (10-14) face of a dichloride of the CdCl₂ type, a metal atom takes 1 CH₃CN", "what_changes": "the compound", "here": "NiCl₂"}, {"series": "On NiCl₂(10-14), one Ni atom takes 1 of a neutral base", "what_changes": "the ligand", "here": "CH₃CN"}, {"series": "On NiCl₂(10-14), one Ni atom takes one CH₃CN after another", "what_changes": "their number", "here": 1}], "method": {"slab": "The slab was cut from the crystal, at r²SCAN+rVV10's lattice, as a stoichiometric and nonpolar one whose ending the learned potential PET-MAD chose. Both its sides were relaxed in r²SCAN+rVV10 before its lowest atoms were held. Its ions start in high spin, all parallel. The searches for lower electronic states keep that order, and no Hubbard U is used. For this record DFT relaxed all but the 18 held atoms of the slab's 72 (Ni₂₄Cl₄₈), in a periodic cell of 12.48 by 12.48 Å at 112° (1.44 nm²) that is 27.5 Å high.", "dft": "Plane-wave PAW DFT in our DFT code, with a cutoff of 570 eV (around which the plane waves fade out), the Γ point alone, Gaussian smearing of 0.02 eV and a dipole correction. Each gas is one molecule in a box, at the same cutoff. Structures were converged on r²SCAN+rVV10's own forces, to 0.03 eV/Å unless a doubt says otherwise, by our optimiser, in which a learned potential only chooses the next point. Each energy is then a single point with a search for lower electronic states, magnetic ones included. The values in HSE06-D3(BJ), rev-vdW-DF2, RPBE and ωB97M-V are such single points on r²SCAN+rVV10's structures, and not those methods' own minima or saddles. RPBE has no dispersion term, so can put a state that dispersion binds, as it does a large adsorbed molecule, far too high.", "search": "Each changed surface was searched with the potential PET-MAD-S 1.6, learned from r²SCAN without spin, with D3(BJ) added, in 144 to 480 relaxations from random starts, short hot dynamics, ligands placed anew and hops of anions. That potential was shown Mg in place of Ni, and Zn for the reacting atom. The lowest forms were then annealed and ranked again by a second learned potential, for further starts. Only forms in which every ligand is whole and bonded to the reacting atom, and no other metal atom has moved by over 1.6 Å, were counted. Those counts include a deeper search, from new starts and with more moves of anions, for the surface without its Ni atom and 2 Cl. The vacancy was also searched without the limit on moves, which gained 0.1 eV at most. Molecules' shapes and spins were searched with the learned potential OrbMol-v2. DFT relaxed the lowest one or few of each, and its own lowest is given. A lower form may exist.", "crystal": "The bulk crystal is NiCl₂ in the space group R-3m, relaxed in r²SCAN+rVV10, with a 7×7×7 mesh of k-points. It starts as a ferromagnet, and its largest moment in μB ends at 1.7 in HSE06-D3(BJ), 1.5 in RPBE, 1.4 in rev-vdW-DF2, 1.6 in r²SCAN+rVV10 and 1.7 in ωB97M-V."}, "known_errors": ["This sort of step hasn't been checked against measurements on surfaces.", "A search with twice the effort and another seed led DFT to a form of one of the changed surfaces over 0.1 eV lower in 11 of 46 repeated cases (by up to 1.33 eV). Those repeats were made without any deeper search. On halides, slabs with 1.5 to 2.1 times the atoms changed 12 cases' energies by 0.076 eV on average (2.1% of their mean size), and by at most 0.22. VASP, on the same structures and where it found the same total moments, changed 26 cases' energies by 0.035 eV on average (1.3% of their mean size), and by at most 0.18. A finer k-mesh changed 24 cases' energies by 0.007 eV on average (0.2% of their mean size), and by at most 0.08.", "With two or more ligands on the atom, one search alone can miss a far lower form. ", "Molecules and crystals passed our check of the changes between like cases, against measured or tabulated enthalpies, which include the vibrations that these energies lack. r²SCAN+rVV10's mean errors, with their shares of the enthalpies' mean size, were 0.17 eV (5%) for 19 sublimations of halides, 0.10 eV (9%) for 13 gaseous dimers and adducts, 0.31 eV (33%) for 9 gas reactions that each exchange two to four F for Cl (half of it from InF₃ alone) and 0.33 eV (35%) for 4 reactions that form gaseous acetylacetonates. In the first two groups its values mostly lie above the enthalpies. On r²SCAN+rVV10's structures the four shares were 4, 8, 50 and 52% in HSE06-D3(BJ); 11, 10, 39 and 46% in rev-vdW-DF2; 43, 42, 41 and 53% in RPBE; 4, 5, 35 and 24% in ωB97M-V.", "Energies are electronic ones, extrapolated to no smearing, with no zero-point, thermal or entropy terms and no spin–orbit coupling. They hold for this slab and coverage, and the slab's size wasn't varied for this case.", "These are differences between minima. No barrier was calculated, nor any decomposition of the ligands, and each gas is the one written molecule, though some would condense or form larger ones."], "values": [{"quantity": "energy to take up the last ligand", "definition": "[the starting surface] + CH₃CN → [the surface with 1 CH₃CN on its Ni atom]", "eV": {"r²SCAN+rVV10": -0.91, "HSE06-D3(BJ)": -0.8, "rev-vdW-DF2": -0.8, "RPBE": -0.36, "ωB97M-V": -0.83}, "agreement": "The 4 methods with dispersion agree on the sign, and span 0.11 eV, or 12% of r²SCAN+rVV10's value. RPBE, without dispersion, has the same sign as r²SCAN+rVV10."}, {"quantity": "energy for the atom to leave with its ligands", "definition": "[the surface with 1 CH₃CN on its Ni atom] → [the surface without its Ni atom and 2 Cl] + NiCl₂(CH₃CN)", "eV": {"r²SCAN+rVV10": 3.31, "HSE06-D3(BJ)": 3.15, "rev-vdW-DF2": 2.75, "RPBE": 1.16, "ωB97M-V": 3.38}, "agreement": "The 4 methods with dispersion agree on the sign, and span 0.63 eV, or 19% of r²SCAN+rVV10's value. RPBE, without dispersion, has the same sign as r²SCAN+rVV10."}, {"quantity": "energy for the atom to leave as its plain halide", "definition": "[the starting surface] → [the surface without its Ni atom and 2 Cl] + NiCl₂", "eV": {"r²SCAN+rVV10": 3.42, "HSE06-D3(BJ)": 3.31, "rev-vdW-DF2": 2.75, "RPBE": 1.39, "ωB97M-V": 3.47}, "agreement": "The 4 methods with dispersion agree on the sign, and span 0.72 eV, or 21% of r²SCAN+rVV10's value. RPBE, without dispersion, has the same sign as r²SCAN+rVV10."}, {"quantity": "energy of the whole removal from this site", "definition": "[the starting surface] + CH₃CN → [the surface without its Ni atom and 2 Cl] + NiCl₂(CH₃CN)", "eV": {"r²SCAN+rVV10": 2.4, "HSE06-D3(BJ)": 2.35, "rev-vdW-DF2": 1.95, "RPBE": 0.8, "ωB97M-V": 2.55}, "agreement": "The 4 methods with dispersion agree on the sign, and span 0.60 eV, or 25% of r²SCAN+rVV10's value. RPBE, without dispersion, has the same sign as r²SCAN+rVV10."}, {"quantity": "energy of the whole removal from the bulk crystal", "definition": "[one Ni atom's share of the bulk crystal] + CH₃CN → NiCl₂(CH₃CN)", "eV": {"r²SCAN+rVV10": 1.59, "HSE06-D3(BJ)": 1.61, "rev-vdW-DF2": 1.23, "RPBE": 0.3, "ωB97M-V": 1.7}, "agreement": "The 4 methods with dispersion agree on the sign, and span 0.47 eV, or 30% of r²SCAN+rVV10's value. RPBE, without dispersion, has the same sign as r²SCAN+rVV10."}], "states": {"about": "All of these are r²SCAN+rVV10's, unless a key names another method. An atom's number is its place in the cell, and a bonded neighbour is any atom within about 1.3 times the sum of the covalent radii. Atoms' moments are Hirshfeld's. A slab's gap and edges are those of the whole thin slab at its k-points, surface states and underside included, so they aren't the material's own. Where a molecule has no bound empty level, its LUMO is a state of its box. The dipole is the whole cell's, and is positive where its positive end is on top. Numbers differ from state to state. Positions are those of the reacting atom, its ligands and their bonded neighbours, or of the atoms around a vacancy, with the vacuum along +z.", "each": [{"state": "the starting surface", "formula": "Ni₂₄Cl₄₈", "bonded_neighbours_Å": {"Ni23": "Cl61 2.30, Cl66 2.30, Cl48 2.32, Cl58 2.41, Cl57 2.41"}, "bonds_that_tie_it_to_the_surface_Å": {"Ni23": [2.3, 2.3, 2.32, 2.41, 2.41]}, "bader_charges_e": {"Ni23": 1.11}, "moments_muB": {"cell": 48.0, "Ni23": 1.62, "sizes on the other Ni": "1.59 to 1.62"}, "gap_eV": {"r²SCAN+rVV10": 1.77, "HSE06-D3(BJ)": 3.66}, "band_edges_from_the_vacuum_eV": {"r²SCAN+rVV10": {"highest_filled": -6.74, "lowest_empty": -4.97}, "HSE06-D3(BJ)": {"highest_filled": -7.54, "lowest_empty": -3.88}}, "dipole_e_Å": 0.0, "positions_Å": "Ni23 9.66 1.98 13.49; Cl48 9.74 2.10 11.17; Cl57 9.17 4.34 13.56; Cl58 12.03 2.41 13.56; Cl61 10.26 -0.20 13.86; Cl66 7.41 1.73 13.87"}, {"state": "the surface with 1 CH₃CN on its Ni atom", "formula": "Ni₂₄C₂H₃NCl₄₈", "other_starts_relaxed_by_dft_lie_higher_by_eV": [0.0, 0.0, 0.04], "bonded_neighbours_Å": {"Ni23": "N73 1.98, Cl66 2.36, Cl61 2.36, Cl48 2.44, Cl57 2.45, Cl58 2.45"}, "bonds_that_tie_it_to_the_surface_Å": {"Ni23": [2.36, 2.36, 2.44, 2.45, 2.45]}, "ligands'_bonds_to_metal_atoms_Å": ["CH₃CN: N73–Ni23 1.98"], "rise_from_its_starting_place_Å": 0.24, "bader_charges_e": {"Ni23": 1.18, "N73": -1.32, "sum over the ligands": 0.06}, "moments_muB": {"cell": 48.0, "Ni23": 1.6, "sizes on the other Ni": "1.59 to 1.62"}, "gap_eV": {"r²SCAN+rVV10": 1.69, "HSE06-D3(BJ)": 3.56}, "band_edges_from_the_vacuum_eV": {"r²SCAN+rVV10": {"highest_filled": -5.26, "lowest_empty": -3.58}, "HSE06-D3(BJ)": {"highest_filled": -6.05, "lowest_empty": -2.48}}, "dipole_e_Å": 1.19, "positions_Å": "Ni23 9.70 2.04 13.72; Cl48 9.74 2.10 11.28; Cl57 9.14 4.42 13.56; Cl58 12.12 2.41 13.56; Cl61 10.30 -0.24 13.82; Cl66 7.36 1.74 13.82; N73 9.84 2.24 15.69; C74 9.98 2.40 16.82; C75 10.15 2.60 18.23; H76 10.47 1.67 18.70; H77 10.91 3.37 18.40; H78 9.21 2.92 18.68"}, {"state": "CH₃CN", "formula": "C₂H₃N", "bader_charges_e": {"N1": -1.26}}, {"state": "the surface without its Ni atom and 2 Cl", "formula": "Ni₂₃Cl₄₆", "other_starts_relaxed_by_dft_lie_higher_by_eV": [0.0, 1.11], "bonded_neighbours_Å": {"Cl47": "Ni19 2.32, Ni16 2.32", "Cl57": "Ni23 2.20, Ni19 2.41", "Cl56": "Ni22 2.20, Ni16 2.41", "Ni23": "Cl57 2.20, Cl59 2.24, Cl60 2.29, Cl58 2.30", "Ni22": "Cl56 2.20, Cl63 2.24, Cl54 2.29, Cl45 2.29", "Cl59": "Ni23 2.24, Ni17 2.34", "Ni21": "Cl52 2.36, Cl53 2.37, Cl55 2.38, Cl58 2.40, Cl33 2.40, Cl60 2.44", "Ni17": "Cl61 2.29, Cl33 2.32, Cl59 2.34, Cl48 2.39, Cl60 2.41"}, "moments_muB": {"cell": 46.0, "sizes on the other Ni": "1.59 to 1.64"}, "gap_eV": {"r²SCAN+rVV10": 1.41, "HSE06-D3(BJ)": 3.27}, "dipole_e_Å": 0.2, "positions_Å": "Ni17 15.47 -1.84 13.50; Ni21 15.00 0.59 11.11; Ni22 6.77 4.25 13.47; Ni23 12.85 0.17 13.47; Cl47 9.73 2.09 11.12; Cl56 8.97 4.28 13.61; Cl57 12.05 2.21 13.61; Cl59 13.18 -2.00 13.97"}, {"state": "NiCl₂(CH₃CN)", "formula": "NiC₂H₃NCl₂", "other_starts_relaxed_by_dft_lie_higher_by_eV": [0.28, 0.58], "bonded_neighbours_Å": {"Ni1": "N4 1.92, Cl3 2.11, Cl2 2.11"}, "bader_charges_e": {"Ni1": 1.1, "Cl2": -0.58, "Cl3": -0.58, "N4": -1.34}, "moments_muB": {"molecule": 2.0, "Ni1": 1.59, "Cl2": 0.18, "Cl3": 0.18}, "homo_lumo_gap_eV": {"r²SCAN+rVV10": 1.54, "HSE06-D3(BJ)": 3.51}, "positions_Å": "Ni1 7.04 6.71 8.11; Cl2 7.27 6.28 6.06; Cl3 6.10 6.35 9.96; N4 8.28 8.13 8.46; C5 9.01 8.99 8.66; C6 9.94 10.07 8.92; H7 10.92 9.66 9.14; H8 10.00 10.71 8.05; H9 9.60 10.65 9.78"}, {"state": "NiCl₂", "formula": "NiCl₂", "bonded_neighbours_Å": {"Ni1": "Cl3 2.04, Cl2 2.04"}, "bader_charges_e": {"Ni1": 0.99, "Cl3": -0.49}, "moments_muB": {"molecule": 2.0, "Ni1": 1.55, "Cl2": 0.22, "Cl3": 0.22}}]}, "run_times": ["r²SCAN+rVV10 relaxation in our DFT code, with the learned potential PET-MAD choosing the steps, 11 runs (69 to 78 atoms): 149 to 375 s each on 16 vCPUs (AMD EPYC).", "r²SCAN+rVV10 single point in our DFT code, with a search for lower electronic states, 11 runs (69 to 78 atoms): 85 to 208 s each on 16 vCPUs (AMD EPYC, Intel Xeon).", "search for low forms with the learned potential PET-MAD and D3(BJ), 3 runs (69 to 78 atoms): 716 to 751 s each on 16 vCPUs (AMD EPYC, Intel Xeon).", "search for low forms with the learned potential PET-MAD and D3(BJ), 3 runs (69 to 72 atoms): 618 to 865 s each on 32 vCPUs (AMD EPYC, Intel Xeon).", "rev-vdW-DF2 single point in our DFT code, with a search for lower electronic states, 4 runs (69 to 78 atoms): 80 to 150 s each on 16 vCPUs (AMD EPYC, Intel Xeon).", "RPBE single point in our DFT code, with a search for lower electronic states, 4 runs (69 to 78 atoms): 42 to 64 s each on 16 vCPUs (AMD EPYC).", "HSE06-D3(BJ) single point in our DFT code, with a search for lower electronic states, 3 runs (69 to 72 atoms): 21 to 25 s each on one H200.", "ωB97M-V single point in our DFT code, with a search for lower electronic states, 3 runs (69 to 72 atoms): 49 to 63 s each on one H200.", "anneals by molecular dynamics, and relaxations with a learned potential, and not DFT, 3 runs (69 to 78 atoms): 85 to 121 s each on one shared H100.", "HSE06-D3(BJ) single point in our DFT code, with a search for lower electronic states (78 atoms): 675 s on 16 vCPUs (Intel Xeon).", "ωB97M-V single point in our DFT code, with a search for lower electronic states (78 atoms): 5,343 s on 16 vCPUs (Intel Xeon).", "search for a molecule's low forms with the learned potential OrbMol-v2, 3 runs (3 to 9 atoms): 13 to 17 s each on 8 vCPUs (AMD EPYC, Intel Xeon).", "r²SCAN+rVV10 relaxation of a molecule in our DFT code, with the learned potential OrbMol-v2 choosing the steps, 5 runs (3 to 9 atoms): 18 to 228 s each on 16 vCPUs (AMD EPYC, Intel Xeon).", "r²SCAN+rVV10 single point of a molecule in our DFT code, with a search for lower electronic states, 4 runs (3 to 9 atoms): 62 to 1,069 s each on 8 vCPUs (AMD EPYC, Intel Xeon).", "rev-vdW-DF2 single point of a molecule in our DFT code, with a search for lower electronic states, 2 runs (3 to 6 atoms): 24 to 54 s each on 8 vCPUs (AMD EPYC).", "RPBE single point of a molecule in our DFT code, with a search for lower electronic states, 2 runs (3 to 6 atoms): 12 to 25 s each on 8 vCPUs (AMD EPYC).", "HSE06-D3(BJ) single point of a molecule in our DFT code, with a search for lower electronic states (6 atoms): 26 s on 8 vCPUs (AMD EPYC).", "a run of our DFT code that needed more memory (6 atoms): 226 s on 8 vCPUs (Intel Xeon).", "ωB97M-V single point of a molecule in our DFT code, with a search for lower electronic states, 2 runs (6 to 9 atoms): 77 to 245 s each on 16 vCPUs (AMD EPYC).", "r²SCAN+rVV10 single point of a molecule in our DFT code, with a search for lower electronic states (9 atoms): 66 s on 16 vCPUs (AMD EPYC).", "rev-vdW-DF2 single point of a molecule in our DFT code, with a search for lower electronic states (9 atoms): 118 s on 16 vCPUs (Intel Xeon).", "RPBE single point of a molecule in our DFT code, with a search for lower electronic states (9 atoms): 116 s on 16 vCPUs (Intel Xeon).", "HSE06-D3(BJ) single point of a molecule in our DFT code, with a search for lower electronic states (9 atoms): 67 s on 16 vCPUs (AMD EPYC).", "HSE06-D3(BJ) single point of a molecule in our DFT code, with a search for lower electronic states (3 atoms): 13 s on one H200.", "ωB97M-V single point of a molecule in our DFT code, with a search for lower electronic states (3 atoms): 22 s on one H200.", "r²SCAN+rVV10 single point of the bulk crystal in our DFT code, with a search for lower electronic states (3 atoms): 4 s on 16 vCPUs (AMD EPYC).", "rev-vdW-DF2 single point of the bulk crystal in our DFT code, with a search for lower electronic states (3 atoms): 5 s on 16 vCPUs (AMD EPYC).", "RPBE single point of the bulk crystal in our DFT code, with a search for lower electronic states (3 atoms): 4 s on 16 vCPUs (AMD EPYC).", "HSE06-D3(BJ) single point of the bulk crystal in our DFT code, with a search for lower electronic states (3 atoms): 46 s on 16 vCPUs (AMD EPYC).", "ωB97M-V single point of the bulk crystal in our DFT code, with a search for lower electronic states (3 atoms): 14 s on one H200."]}